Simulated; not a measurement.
{"reaction": "Ba(OtBu)2 → Ba(OH)(OtBu) + Me2C=CH2", "what": "Loss of an alkene from OtBu in bis(tert-butoxo)barium, in the gas", "ligands": {"OtBu": "tert-butoxo", "OH": "hydroxo"}, "about": "Each species is calculated as one uncharged molecule in vacuum, in its lowest form found, whatever its form in a real solid, liquid or vapour. Molecules are chosen to fill series, and some have never been made.", "series": ["Loss of an alkene from OtBu in M(OtBu)2, in the gas", "Loss of an alkene from X in BaX2, in the gas"], "method": {"program": "Our DFT code, in Gaussian basis sets, with all electrons and scalar relativity (X2C).", "structures": "Shapes, conformers and spins were searched with the learned potential OrbMol-v2. The lowest few of each spin were then relaxed in PBE0-D3(BJ), which also gave the harmonic vibrations. That used x2c-TZVPPall on C and H, and the energies' basis on other atoms.", "energies": "Single points on those structures, each with a search for lower electronic states, in x2c-TZVPPall (quadruple zeta from K on) with added diffuse functions, and with no counterpoise correction. Open shells are unrestricted, and so is a singlet where that lowers it. Each species has the spin that is lowest in ωB97M-V, which is the main method. ωB97M(2) is a double hybrid.", "CCSD(T)": "On restricted Hartree–Fock orbitals, in x2c-TZVPPall, plus MP2's change on going to x2c-QZVPPall with added diffuse functions. Hf to Hg instead have cc-pwCVTZ-PP and cc-pwCVQZ-PP, with core potentials. The valence is correlated, with any shells just under it, and the rest is frozen. It isn't extrapolated to a complete basis.", "ωB97M-V in PySCF": "A repeat in a second code, PySCF, on the same structures, in def2-TZVPPD, which has core potentials beyond Kr and otherwise no relativity.", "thermal_terms": "An ideal gas at 1 bar, of rigid rotors with PBE0-D3(BJ)'s unscaled harmonic vibrations. The entropy of modes under about 100 cm⁻¹ is damped by Grimme's formula. Only one conformer counts, so entropies and free energies of floppy molecules are rough. All the methods share these terms, and the spin–orbit shift.", "charges_and_bond_orders": "Intrinsic charges and spin populations come from our DFT code's own form of intrinsic atomic orbitals, and bond orders are Wiberg–Mayer indices in similar orbitals.", "spin_orbit_coupling": "Its shift is that of self-consistent two-component PBE0, in a triple-zeta basis with spin–orbit core potentials on heavy atoms. A light degenerate radical has its first-order lowering instead, and a free F, Cl or Br atom has its hydride's shift plus that lowering (an atom's from our DFT code's built-in PBE atom)."}, "check_against_measurements": "This kind of step is unchecked, as the check had no such case. On 16 measured enthalpies of reductive elimination (of H2, CH4, SiH4 or a halogen, mostly from groups 13 and 14), ωB97M-V is off by a mean of 11 kJ/mol (3.7%), and passes the marks that were set beforehand.", "check_of_the_search": "Of 139 random reactions that were searched again, with 2.5 times the effort and other random starts, 0 of 263 species and 2 of 32 saddles came out over 4 kJ/mol lower. The largest fall in a barrier was 41 kJ/mol (13%). The reaction enthalpies moved by a mean of 0.1 kJ/mol (0.04%). That leaves out 1 whose repeat hadn't ended.", "products_less_reactants": {"enthalpy_at_298_K_kJ_per_mol": {"ωB97M-V": 63.5, "PBE0-D3(BJ)": 71.1, "r²SCAN-D4": 68.0, "ωB97M(2)": 67.4, "CCSD(T)": 64.5, "ωB97M-V in PySCF": 64.4}, "agreement": "The 6 values agree on its sign. They span 8 kJ/mol, or 12% of ωB97M-V's.", "its_parts_kJ_per_mol": {"ωB97M-V electronic energy": 72.9, "spin–orbit shift": 0.1, "PBE0-D3(BJ) zero-point energy": -11.4, "heating to 298 K": 2.0}, "PBE0-D3(BJ)_entropy_at_298_K_J_per_mol_K": 174, "ωB97M-V_Gibbs_energy_at_1_bar_kJ_per_mol": {"298 K": 12, "500 K": -26, "700 K": -64}, "D3(BJ)_dispersion's_part_of_PBE0's_value_kJ_per_mol": 12.7}, "barrier": {"path": "One step, in the reactant's spin, in which a hydrogen moves from the alkyl group's second carbon to the ligand's donor atom, whose bond to that group breaks. No other mechanism was searched, and one may be faster.", "search": "It's the lowest found in 40 tries with the learned potential OrbMol-v2, refined in PBE0-D3(BJ). Only the potential's own saddle, which lies close by, was followed downhill to both sides.", "check_against_measurements": "This kind of step is unchecked, as the check had no such case. A check on 9 measured activation energies (of β-hydride elimination from alkyls of B, Al and Ga, and of the decay of SiH4, Si2H6 and GeH4) missed its marks, as only 5 gave a saddle in PBE0. With ωB97M-V added for such saddles, 9 of the same cases give one, and ωB97M-V is off by a mean of 10 kJ/mol (6.3%), and most on Si2H6, whose saddle lies under its products. Its changes between like molecules are 83% off, and too few are clear for a verdict.", "from_the_separate_reactants_to_the_saddle_without_tunnelling": {"enthalpy_at_298_K_kJ_per_mol": {"ωB97M-V": 252.6, "PBE0-D3(BJ)": 250.8, "r²SCAN-D4": 247.8, "ωB97M(2)": 257.3, "CCSD(T)": 256.2, "ωB97M-V in PySCF": 252.8}, "agreement": "The 6 values agree on its sign. They span 9 kJ/mol, or 4% of ωB97M-V's.", "its_parts_kJ_per_mol": {"ωB97M-V electronic energy": 270.8, "spin–orbit shift": 0.1, "PBE0-D3(BJ) zero-point energy": -17.9, "heating to 298 K": -0.3}, "PBE0-D3(BJ)_entropy_at_298_K_J_per_mol_K": -8, "ωB97M-V_Gibbs_energy_at_1_bar_kJ_per_mol": {"298 K": 255, "500 K": 256, "700 K": 258}, "D3(BJ)_dispersion's_part_of_PBE0's_value_kJ_per_mol": -3.8}, "saddle_in_PBE0-D3(BJ)": {"imaginary_wavenumber_cm⁻¹": 1017, "breaking": [{"bond": "C–H", "length_Å": 1.646, "order": 0.34}, {"bond": "O–C", "length_Å": 1.532, "order": 0.79}], "forming": [{"bond": "O–H", "length_Å": 1.088, "order": 0.51}], "moving_hydrogen's_intrinsic_charge_e": 0.33, "centre's_intrinsic_charge_e": 1.93, "atoms_Å": "Ba 0.000 0.000 0.000; C 2.065 -3.862 1.003; C 0.714 -3.237 1.338; C 0.609 -3.003 2.843; C -0.412 -4.161 0.882; O 0.601 -2.012 0.675; H 2.199 -4.826 1.500; H 2.873 -3.197 1.317; H 2.148 -4.016 -0.075; H 0.696 -3.936 3.406; H -0.353 -2.545 3.085; H 1.404 -2.330 3.173; H -1.380 -3.712 1.116; H -0.359 -5.136 1.372; H -0.354 -4.315 -0.198; C -0.591 1.414 2.824; C -2.019 1.540 2.314; C -3.035 0.746 3.053; C -2.390 2.984 2.056; O -2.079 0.819 0.964; H -0.487 1.915 3.786; H -0.327 0.362 2.982; H 0.154 1.891 2.159; H -2.883 0.297 1.477; H -3.868 1.325 3.449; H -2.623 0.074 3.807; H -1.735 3.450 1.312; H -3.415 3.037 1.688; H -2.325 3.562 2.980"}}, "rates": {"method": "Transition-state theory for this one path, with no tunnelling or recrossing. It's capped where the step or its reverse would outrun the collisions of hard spheres 5 Å across. It's the forward rate alone, in the high-pressure limit, so a small molecule at a reactor's pressure can be far slower, and a surface far faster. The rates aren't checked against measurements, and an error of 10 kJ/mol changes one 8-fold at 300 °C. The methods share their entropies, whose error can be tenfold too, and isn't in the spread.", "200 °C": {"log10_of_the_rate_per_s": {"ωB97M-V": -15.3, "PBE0-D3(BJ)": -15.1, "r²SCAN-D4": -14.8, "ωB97M(2)": -15.8, "CCSD(T)": -15.7}, "spread_across_methods_in_powers_of_ten": 1.0, "in_ωB97M-V": {"set_by": "the saddle", "ΔH_kJ_per_mol": 253, "log10_of_the_prefactor_of_exp(−ΔH/RT)_per_s": 12.6}}, "300 °C": {"log10_of_the_rate_per_s": {"ωB97M-V": -10.3, "PBE0-D3(BJ)": -10.2, "r²SCAN-D4": -9.9, "ωB97M(2)": -10.8, "CCSD(T)": -10.7}, "spread_across_methods_in_powers_of_ten": 0.9, "in_ωB97M-V": {"set_by": "the saddle", "ΔH_kJ_per_mol": 253, "log10_of_the_prefactor_of_exp(−ΔH/RT)_per_s": 12.7}}, "400 °C": {"log10_of_the_rate_per_s": {"ωB97M-V": -6.8, "PBE0-D3(BJ)": -6.7, "r²SCAN-D4": -6.5, "ωB97M(2)": -7.2, "CCSD(T)": -7.1}, "spread_across_methods_in_powers_of_ten": 0.7, "in_ωB97M-V": {"set_by": "the saddle", "ΔH_kJ_per_mol": 253, "log10_of_the_prefactor_of_exp(−ΔH/RT)_per_s": 12.8}}}, "species": [{"species": "Ba(OtBu)2", "name": "bis(tert-butoxo)barium", "formula": "C8H18BaO2", "spin": "singlet", "starts_relaxed": {"by the learned potential": 32, "by DFT, until clearly higher": 3}, "in_PBE0-D3(BJ)": {"bonds_to_the_centre": [{"ligand": "OtBu", "count": 2, "distances_Å": {"Ba–O": 2.252}, "bond_order": 0.34, "relaxed_force_constant_N_per_m": 175, "ligand's_intrinsic_charge_e": -0.97}], "angles_degrees": {"O–Ba–O": [116]}, "centre's_charge_e": {"intrinsic": 1.95, "Bader": 1.58}, "dipole_moment_D": 5.6, "highest_filled_level_eV": -6.25, "orbital_gap_eV": 5.1, "zero_point_energy_kJ_per_mol": 651.4, "entropy_at_298_K_J_per_mol_K": 551, "strongest_harmonic_infrared_bands_[cm⁻¹,km/mol]": [[1015, 288], [1232, 292], [1251, 224], [3031, 154], [3117, 447]], "atoms_Å": "Ba 0.000 0.000 0.000; C 2.935 -2.997 1.434; C 1.422 -2.897 1.627; C 1.116 -2.578 3.091; C 0.772 -4.227 1.246; O 0.919 -1.887 0.815; H 3.376 -3.786 2.049; H 3.407 -2.049 1.701; H 3.162 -3.209 0.386; H 1.496 -3.348 3.768; H 0.036 -2.497 3.235; H 1.568 -1.623 3.366; H -0.310 -4.161 1.377; H 1.144 -5.054 1.856; H 0.976 -4.452 0.197; C 0.233 2.213 3.608; C -0.980 2.220 2.678; C -2.163 1.555 3.383; C -1.343 3.661 2.321; O -0.680 1.518 1.517; H 0.042 2.755 4.538; H 0.502 1.184 3.858; H 1.086 2.678 3.108; H -3.031 1.543 2.720; H -2.439 2.078 4.302; H -1.910 0.523 3.637; H -0.505 4.138 1.809; H -2.204 3.671 1.650; H -1.588 4.253 3.207"}}, {"species": "Ba(OH)(OtBu)", "name": "(tert-butoxo)(hydroxo)barium", "formula": "C4H10BaO2", "spin": "singlet", "starts_relaxed": {"by the learned potential": 32, "by DFT, until clearly higher": 2}, "in_PBE0-D3(BJ)": {"bonds_to_the_centre": [{"ligand": "OH", "count": 1, "distances_Å": {"Ba–O": 2.25}, "bond_order": 0.35, "relaxed_force_constant_N_per_m": 179, "ligand's_intrinsic_charge_e": -0.98}, {"ligand": "OtBu", "count": 1, "distances_Å": {"Ba–O": 2.261}, "bond_order": 0.32, "relaxed_force_constant_N_per_m": 172, "ligand's_intrinsic_charge_e": -0.97}], "angles_degrees": {"O–Ba–O": [122]}, "centre's_charge_e": {"intrinsic": 1.95, "Bader": 1.6}, "dipole_moment_D": 4.82, "highest_filled_level_eV": -6.25, "orbital_gap_eV": 5.16, "zero_point_energy_kJ_per_mol": 356.7, "entropy_at_298_K_J_per_mol_K": 435, "strongest_harmonic_infrared_bands_[cm⁻¹,km/mol]": [[382, 136], [457, 169], [1024, 193], [1242, 240], [3117, 226]], "atoms_Å": "Ba 0.000 0.000 0.000; O -0.057 1.862 -1.262; H 0.152 2.635 -1.783; C 3.901 -0.315 1.871; C 3.234 -1.352 0.966; C 3.199 -2.703 1.681; C 4.033 -1.484 -0.330; O 1.937 -0.950 0.675; H 3.330 -0.210 2.796; H 4.926 -0.594 2.128; H 3.923 0.655 1.369; H 2.621 -2.618 2.605; H 4.201 -3.061 1.932; H 2.716 -3.447 1.044; H 5.064 -1.799 -0.147; H 3.560 -2.219 -0.985; H 4.054 -0.524 -0.852"}}, {"species": "Me2C=CH2", "name": "isobutene", "formula": "C4H8", "smiles": "C=C(C)C", "spin": "singlet"}], "run_times": ["search over shapes, conformers and spins, with the learned potential OrbMol-v2, 3 runs (12 to 29 atoms): 18 to 131 s each on 4 vCPUs (AMD EPYC, Intel Xeon).", "PBE0-D3(BJ) relaxations and vibrations, in our DFT code (29 atoms): 506 s on 16 vCPUs (AMD EPYC).", "single points in four functionals, with PBE0's charges and bond orders, in our DFT code, 2 runs (29 atoms): 183 to 423 s each on 16 vCPUs (AMD EPYC).", "PBE0-D3(BJ) relaxations and vibrations, in our DFT code (17 atoms): 253 s on 8 vCPUs (AMD EPYC).", "single points in four functionals, with PBE0's charges and bond orders, in our DFT code (17 atoms): 118 s on 8 vCPUs (AMD EPYC).", "PBE0-D3(BJ) relaxations and vibrations, in our DFT code (12 atoms): 16 s on 4 vCPUs (AMD EPYC).", "single points in four functionals, with PBE0's charges and bond orders, in our DFT code (12 atoms): 53 s on 4 vCPUs (AMD EPYC).", "PBE0 single points without and with spin–orbit coupling, in our DFT code, 3 runs (17 to 29 atoms): 10 to 34 s each on 8 vCPUs (AMD EPYC, Intel Xeon).", "CCSD(T) in a triple-zeta basis, and MP2 in a quadruple-zeta one, in our DFT code, 2 runs (29 atoms): 63 to 65 s each on one H200.", "CCSD(T) in a triple-zeta basis, and MP2 in a quadruple-zeta one, in our DFT code (17 atoms): 395 s on 16 vCPUs (AMD EPYC).", "PBE0 single points without and with spin–orbit coupling, in our DFT code (12 atoms): 4 s on 4 vCPUs (AMD EPYC).", "CCSD(T) in a triple-zeta basis, and MP2 in a quadruple-zeta one, in our DFT code (12 atoms): 16 s on 8 vCPUs (AMD EPYC).", "search for the saddle point, with the learned potential OrbMol-v2 (29 atoms): 1,039 s on 4 vCPUs (AMD EPYC).", "PBE0-D3(BJ) saddle search and vibrations, in our DFT code (29 atoms): 229 s on 16 vCPUs (AMD EPYC)."]}